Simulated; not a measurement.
{"formula": "BaNdAgTe2Se", "space_group": "Cmcm", "property": "orbital make-up of the electronic states", "method": {"name": "r²SCAN+rVV10, with Löwdin's projections of the states", "program": "our DFT code", "known_error": "In our tests on 61 crystals, our DFT code and VASP agreed within 0.05 eV on a centre and 1 point on a share nine times in ten, but another choice of orbitals often changes a share by 10 to 60% of itself, and typically moves a centre by 0.1 eV, or by 0.3 for an early metal's d and 0.7 for a metal's p."}, "notes": ["Our DFT code projects the states on free atoms' orbitals, made orthogonal by Löwdin's method, and our own script averages over energy, so counts and shares are approximate.", "A shell's centre is the mean energy of the middle 80% of its filled states, over all its element's atoms, and its marks are the means around their 10% and 90% points. Its count includes its share of the bonds, so a formally empty shell has one too.", "Energies are from the valence-band top, and states are counted down to −12 eV, or −17 for Ba 5p, Nd 5d, Te 5s, Te 5p and Se 4p. A shell may have gaps between its marks, so its centre is a mean and needn't be a level. Weight in a distant band can pull a mark far out, and the centre too.", "The shares of the highest filled and the lowest empty state are means over any states that are degenerate with them. Those within 0.3 eV can differ, since a flatter band nearby can outweigh that state.", "The rest of the states lies in shells that aren't named, such as most elements' outer s, or in no orbital, as between the atoms. Most metals' empty p shells aren't projected on, so their neighbours' counts and shares take in part of that weight.", "The empty d shell of Ba is projected on for the shares, and not for the counts.", "The d shells of Ba and Nd are wide enough to take in part of the neighbours' states, so their weight in the filled states can be too high.", "These states are calculated without spin–orbit coupling, which would split Ba 5p, Se 4p and Te 5p.", "The remaining notes are on the crystal's structure and ground state.", "Nd is calculated as trivalent, with its 4f electrons held in the core, so their moment and levels are left out. Its PAW file is pslibrary's, regenerated with an added f projector that was set by agreement with VASP.", "r²SCAN+rVV10 puts Cu's and Ag's filled d levels too high, so such a compound's gap is typically 0.6 to 1.1 eV too narrow, and can close.", "With spin–orbit coupling a gap in r²SCAN+rVV10 is usually too narrow, so it needn't be nearer the real one than the gap without.", "The ground state's values with spin–orbit coupling are our DFT code's without it, plus the changes that VASP finds in r²SCAN, since our DFT code can't add it with our PAW files that hold 4f electrons in the core."], "caution": "The crystal's structure or ground state is in some doubt; see the notes after the results.", "values": {"filled_shells": {"Ag 4d": {"electrons_per_atom": 9.8, "centre_eV": -4.12, "lower_mark_eV": -4.6, "upper_mark_eV": -2.2}, "Ba 5p": {"electrons_per_atom": 6.0, "centre_eV": -13.23, "lower_mark_eV": -13.6, "upper_mark_eV": -12.4}, "Nd 5d": {"electrons_per_atom": 2.0, "centre_eV": null, "lower_mark_eV": null, "upper_mark_eV": -1.1}, "Te 5s": {"electrons_per_atom": 1.8, "centre_eV": -10.43, "lower_mark_eV": -10.7, "upper_mark_eV": -9.0}, "Te 5p": {"electrons_per_atom": 4.9, "centre_eV": -1.9, "lower_mark_eV": -3.8, "upper_mark_eV": -0.7}, "Se 4p": {"electrons_per_atom": 5.0, "centre_eV": -2.68, "lower_mark_eV": -4.6, "upper_mark_eV": -1.0}}, "shares_within_0.3_eV_of_the_valence_band_top_percent": {"Te 5p": 63, "Se 4p": 21, "Ag 4d": 9, "Nd 5d": 3, "Ba 5d": 1, "the rest": 3}, "shares_within_0.3_eV_of_the_conduction_band_bottom_percent": {"Nd 5d": 58, "Ba 5d": 25, "Te 5p": 6, "Se 4p": 3, "Ag 4d": 2, "the rest": 6}, "shares_of_the_highest_filled_state_percent": {"Te 5p": 64, "Se 4p": 24, "Ag 4d": 9, "the rest": 2}, "shares_of_the_lowest_empty_state_percent": {"Nd 5d": 57, "Ba 5d": 27, "Te 5p": 3, "Se 4p": 3, "Ag 4d": 3, "the rest": 7}}, "structure": {"cell": {"a": 4.507, "b": 14.878, "c": 11.127}, "sites": [["Ag", "4c", 0, 0.4737, 0.25], ["Ba", "4c", 0, 0.7356, 0.25], ["Nd", "4a", 0, 0, 0], ["Te", "8f", 0, 0.3552, 0.0563], ["Se", "4c", 0, 0.0745, 0.25]], "relaxed_in": "r²SCAN+rVV10", "starting_structure": "a calculated one from the Open Quantum Materials Database"}, "ground_state": {"method": "r²SCAN+rVV10", "program": "our DFT code", "energy_above_hull_meV_per_atom": 0, "magnetic_order_without_4f_moments": "none"}, "notes_on_the_results": {"notes": ["Part of Nd 5d lies far down, among the s bands, which pull its lower mark down to −8.9 eV, and can pull its centre too, which comes out at −2.78 eV, so neither is given as a value.", "The highest energy at which Ba 5p holds most of the states is −13.04 eV, and the next band begins 0.40 eV above that.", "The remaining notes are on the crystal's structure and ground state.", "The ground state's band edges weren't searched for again with spin–orbit coupling, so its gap with that may be too wide."]}, "run_times": {"this_property": ["Our DFT code, r²SCAN+rVV10 single point with density of states, 2 runs (12 atoms, 108 k-points, 845-point k-mesh for the density of states): 55 to 86 s each on 16 vCPUs (Intel Xeon).", "Of these, the runs added for the analysis of the shells (methods run: r²SCAN+rVV10) used 23 vCPU-minutes.", "Of these, the runs added for the analysis of the band edges (methods run: r²SCAN+rVV10) used 15 vCPU-minutes.", "A calculation may also rest on runs that weren't added for it."]}}